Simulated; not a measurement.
{"formula": "La2Pd4Sb3P", "space_group": "P-4m2", "property": "optical response and colour of a metal", "method": {"name": "r²SCAN", "program": "dft", "known_error": "In our tests on 21 metals, its reflectance near 633 nm missed the measured one by 4 percentage points in the median, but by 19 to 28 in copper, TiN and AuAl₂, and in an earlier test by 38 in VN."}, "notes": ["The spectrum is that of independent particles, without local fields or spin–orbit coupling. The free electrons' damping isn't calculated, but taken as 0.1 eV. The transitions between bands are smeared by 0.1 eV, and their lifetimes, which would smooth peaks and dips, are left out.", "A reflectance is a flat surface's at normal incidence, and the colour is that of its mirror reflection in daylight. They and ε are means over polarisations. The film is free-standing and has that mean ε, and the sunlight is AM1.5G. The sphere is far smaller than the wavelength, and a value for a range is a mean over photon energy.", "r²SCAN misplaces the f levels of La, so the transitions from or to them are unreliable.", "The lowest plasmon is taken as the first energy at which ε₁ rises through zero with an ε₂ under 2, or under 5 if that zero is sharp. The strongest peak of energy loss can lie far higher. Over 8 eV ε₁ often grazes zero, so the plasmon can be many eV wide, and another zero could have counted. Its energy hasn't been tested against measurement."], "values": {"unscreened_plasma_energy_of_free_electrons_eV": 3.72, "least_unscreened_plasma_energy_over_polarisations_eV": 2.52, "polarisation_of_plasmon_and_onset": "across c", "lowest_plasmon_eV": 14.59, "interband_onset_eV": null, "reflectance_percent": {"450 nm": 46, "550 nm": 47, "633 nm": 47, "650 nm": 46}, "permittivity_at_633_nm": {"ε1": 3.0, "ε2": 16}, "interband_ε2": {"0.5 eV": 63, "0.75 eV": 44, "1 eV": 34, "1.25 eV": 17, "1.5 eV": 13, "2 eV": 16, "3 eV": 11, "5 eV": 7.5}, "colour_CIELAB": {"L*": 74, "a*": -1, "b*": 2, "C*": 2}, "sunlight_absorbed_by_an_opaque_piece_percent": 46, "daylight_through_a_10_nm_film_percent": 29, "width_of_hyperbolic_range_eV": 0.0, "absorption_of_a_small_sphere_in_water_um2_per_um3": {"400 to 700 nm": 18, "700 to 1350 nm": 8.1}, "mean_interband_ε2_from_800_to_2500_nm": 32}, "structure": {"cell": {"a": 4.622, "c": 10.219}, "sites": [["La", "2g", 0, 0.5, 0.2573], ["Pd", "1a", 0, 0, 0], ["Pd", "1b", 0.5, 0.5, 0], ["Pd", "2g", 0, 0.5, 0.6097], ["Sb", "1c", 0.5, 0.5, 0.5], ["Sb", "2g", 0, 0.5, 0.8668], ["P", "1d", 0, 0, 0.5]], "relaxed_in": "r²SCAN", "starting_structure": "a calculated one from the Alexandria database"}, "ground_state": {"method": "r²SCAN", "program": "dft", "energy_above_hull_meV_per_atom": 46, "magnetic_order": "none"}, "notes_on_the_results": {"notes": ["The free electrons' plasma energy is 3.72 eV (4.2 across c and 2.5 along c). The plasmon is given for light polarised across c, where the crystal conducts best. That polarisation's ε₁ first rises through zero at 1.62 eV, but with an ε₂ of 13 that is too damped to count as a plasmon. The lowest zero that is sharp, or has little loss, is the plasmon at 14.59 eV.", "Up to 8 eV, the mean ε₂ of the transitions between bands has a local peak of 16 at 2.0 eV. For light polarised across c, the ε₂ of the transitions between bands is already over 1 at 0.3 eV, the lowest energy that is looked at, so no onset is given. A clear window, in which it stays under 1 just above the plasmon, is looked for only where the plasmon lies under 5 eV.", "The absorption of a small sphere of it in water has no strong, clear peak between 0.5 and 5 eV, but rises to 54 μm² per μm³ by 5 eV. The sphere's plasmon needs ε₁ near −3.5 and a small ε₂.", "From 3.54 eV to 4.30 eV, ε₁ is negative for one polarisation and positive for another, and that is the widest of several such stretches. But to count as hyperbolic it has to be larger in size than ε₂ in both, and no such range is 0.05 eV wide. Within that stretch it comes nearest at 3.88 eV, where ε is −0.75 + 8.8i across c and 0.82 + 9.2i along c."]}, "run_times": {"this_property": ["r²SCAN single point with independent-particle optics (10 atoms, 294 k-points, 147-point k-mesh for the optics, 179 bands, k·p interpolation between the k-points): 2.2 min on 4 vCPUs (AMD EPYC)."]}}